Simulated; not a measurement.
{"formula": "CoSi", "space_group": "Pm-3m", "property": "vacancy", "of": {"defect": "Si vacancy", "charge": 0}, "method": {"name": "r²SCAN supercell, relaxed in a fixed cell", "program": "dft", "known_error": "In 25 pure metals the vacancy's energy was 0.3 eV from the measured one on average and up to 1.1 eV off; no alloy or metallic compound was checked, and of magnetic compounds only two oxides, whose O vacancies were 0.3 and 0.9 eV too high."}, "notes": ["It is in a ferromagnetic supercell of 64 atoms that repeats every 9.6 Å.", "The remaining notes are on the crystal's structure and ground state.", "A real form can lie above another if it is made at high pressure or temperature. DFT can also misrank two forms, as r²SCAN puts rutile above anatase, and hcp Co above bcc.", "r²SCAN puts the magnetic metals Cr, Fe and Co too low in energy beside many of their compounds, so one that has been made can seem unstable, most of all where that element is among its competing phases.", "r²SCAN can give a metal moments that are too large, or that the real one lacks, and can choose the wrong order."], "caution": "Some of these results are doubtful; see the notes after them.", "values": {"formation_energy_with_its_atom_put_in_its_element_eV": -1.12, "the_same_with_no_atom_moved_eV": -0.62, "element_as": "Si (space group Fd-3m)", "change_of_net_moment_muB": -0.9}, "structure": {"cell": {"a": 2.763}, "sites": [["Co", "1a", 0, 0, 0], ["Si", "1b", 0.5, 0.5, 0.5]], "relaxed_in": "r²SCAN", "starting_structure": "a calculated one from the Materials Project"}, "ground_state": {"method": "r²SCAN", "program": "dft", "energy_above_hull_meV_per_atom": 154, "magnetic_order": "ferromagnetic"}, "notes_on_the_results": {"notes": ["Since its energy is below zero, the perfect crystal would give up some Si to the element.", "Relaxing moves the nearest atoms: 8 Co by 0.06 Å outwards on average; 6 Si by 0.09 Å inwards on average.", "The defect shifts the Fermi level of so small a cell, so the energy can lie 0.5 eV above a lone defect's.", "A learned potential (PET-OMat) gave DFT its first guess, and found no other low minimum by pushing the atoms around this vacancy.", "The remaining notes are on the crystal's structure and ground state.", "The crystal lies 154 meV per atom above another structure of this formula, a measured one (COD 1010036) in space group P2_13."]}, "run_times": {"this_property": ["The learned potential PET-OMat, relaxations of a supercell with a vacancy (63 atoms, 1 defect position): 33 s on 16 vCPUs (Intel Xeon).", "r²SCAN relaxation in a fixed cell, 2 runs (3×3×3 k-mesh, spin-polarised, 4 steps): 31 s (63 atoms) and 32 s (64 atoms) on 16 vCPUs (AMD EPYC).", "r²SCAN single point, 2 runs (2 atoms, spin-polarised): 3 s (864 k-points) and 6 s (6,912 k-points) on 4 vCPUs.", "r²SCAN single point, 2 runs (63 atoms, spin-polarised): 25 s (3×3×3 k-mesh) and 60 s (6×6×6 k-mesh) on 16 vCPUs (AMD EPYC).", "Together these used 49 vCPU-minutes.", "Its runs, timed or not, include those on the perfect crystal, but not any shared ones behind its element's energy."]}}